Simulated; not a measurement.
{"formula": "SrIn2TiF8", "space_group": "P2/m", "property": "refractive index and optical absorption", "method": {"name": "r²SCAN+U+rVV10 by independent particles, moved to HSE06's gap, without excitons, local fields, phonons or spin–orbit coupling", "program": "dft", "known_error": "In our tests on 54 crystals with direct gaps over 1.2 eV, it missed the refractive index measured below the gap by 3% on average, while Abbe numbers were about a quarter too high, and absorption near the edge was often only half the measured."}, "notes": ["The onsets share the error of HSE06's gap. We have no test on such crystals, and in our tests on other compounds of early transition metals HSE06 was usually wider than the measured gap, mostly an edge of absorption, by 0.4 to 1.0 eV.", "Coordinates of k are in the reciprocal axes of the conventional cell.", "The remaining notes are on the crystal's structure and ground state.", "In our tests on five chlorides and bromides, the gap in r²SCAN with a U was up to 1.5 eV too narrow. We have tested no fluoride, whose gap may be several eV too narrow."], "caution": "The crystal's structure or ground state is in some doubt; see the notes after the results.", "structure": {"cell": {"a": 4.404, "b": 7.228, "c": 6.356, "beta": 94.03}, "sites": [["Sr", "1a", 0, 0, 0], ["In", "2l", 0.5, 0.2577, 0.5], ["Ti", "1b", 0, 0.5, 0], ["F", "2m", 0.4625, 0, 0.2362], ["F", "2n", 0.358, 0.5, 0.1664], ["F", "4o", 0.119, 0.3024, 0.8245]], "relaxed_in": "r²SCAN+U+rVV10 (U = 1.4 eV on Ti)", "starting_structure": "a calculated one from the Alexandria database"}, "values": {"refractive_index_at_long_wavelengths": 1.9, "electronic_permittivity": 3.6, "refractive_index_at_589_nm": 2.09, "refractive_index_at_589_nm_by_polarisation": {"at 34° from c": 1.89, "along b": 2.17, "at 38° from a": 2.2}, "birefringence_at_long_wavelengths": 0.161, "birefringence_at_589_nm": 0.309, "abbe_number": null, "onset_of_direct_absorption_at_1_per_μm_eV": 2.28, "onset_above_band_gap_eV": 0.29, "onset_of_direct_absorption_at_10_per_μm_eV": 3.29, "direct_absorption_at_589_nm_per_μm": 0, "efficiency_of_an_ideal_solar_cell_0.5_μm_thick_by_direct_absorption_percent": 15.5}, "ground_state": {"method": "r²SCAN+U+rVV10", "program": "dft", "energy_above_hull_meV_per_atom": 143, "magnetic_order": "none"}, "notes_on_the_results": {"notes": ["Every transition is moved up by 0.63 eV, which makes the least direct gap 2.11 eV, as in HSE06. The band gap in HSE06 is 1.98 eV, and without phonons nothing is absorbed between the two.", "The transition across r²SCAN+U+rVV10's least direct gap, at the zone-boundary point k = (0.5, 0, 0), is forbidden or nearly so: its Kane energy 2|p|²/m is under 0.01 eV. The first transition at that point whose mean Kane energy is 1 eV or more lies 2.17 eV higher.", "Some polarisation reaches 1 per μm at 2.16 eV, and at 2.73 eV all of them do, a spread of 0.57 eV. The first polarisation lies along b and the last at 39° from a, 90° apart.", "Up to 9 eV, the mean ε₂, smoothed by 0.1 eV, has peaks of 1.2 at 2.8 eV, 3.7 at 4.3 eV, 2.7 at 6.6 eV and 2.9 at 8.0 eV.", "The mean index rises by 0.1505 from 656 to 486 nm, for an Abbe number of 7.3, which doesn't count, since the crystal absorbs at or near those wavelengths.", "Sunlight (AM1.5G) offers 14.9 mA/cm² above the band gap of 1.98 eV, of which a film 500 nm thick on a mirror, with no reflection at its front, absorbs 10.1 by direct transitions. With only the radiative loss of a perfect absorber with that gap, a film's efficiency would be 15.5%.", "The remaining notes are on the crystal's structure and ground state.", "The crystal's strongest bonds, judged by their lengths, formed layers before its relaxation, and now form a three-dimensional network."]}, "run_times": {"this_property": ["HSE06 single point with band energies (12 atoms, 72 k-points, bands at 5 k-points): 17 s on 16 vCPUs (AMD EPYC).", "r²SCAN+U+rVV10 single point with independent-particle optics (12 atoms, 200 k-points, 100-point k-mesh for the optics, 104 bands, k·p interpolation between the k-points): 44 s on 16 vCPUs (AMD EPYC).", "r²SCAN+U+rVV10 single point with independent-particle optics (12 atoms, 200 k-points, 1 k-point for the optics, 27 empty bands): 15 s on 16 vCPUs (AMD EPYC).", "Together these used 20 vCPU-minutes."]}}